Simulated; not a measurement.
{"property": "adsorption energy", "adsorbate": "C2H2", "adsorbate_name": "acetylene", "adsorbate_formula": "C2H2", "surface": "bare NiSi(010), in the setting Pnma, whose b is the shortest axis", "series": ["Adsorption of C2H2 on bare silicides and aluminides, changing the compound"], "definition": "The energy of the slab with one adsorbate, less those of the relaxed clean slab and the free adsorbate, so that a negative one means binding. It has no zero-point, thermal or spin–orbit term.", "method": "Plane-wave PAW DFT, with a dipole correction and Gaussian smearing of 0.2 eV, extrapolated to none. r²SCAN+rVV10 relaxed the slabs at a cutoff of 570 eV with a shifted 2×2 mesh, and their energies are single points with a shifted 3×3 mesh. rev-vdW-DF2, vdW-DF2 and RPBE each relaxed the lowest structure and its references again, with no search of its own (so a looser form may be lower in it) and with the slab scaled to its own lattice, at 510 eV (570 for vdW-DF2). The free adsorbate is in a box, at Γ with 0.01 eV of smearing. The DFT code's cutoffs are the middle of a smooth edge, and its single points have its search for lower electronic states. The slab's runs have no spin.", "slab": "The slab was cut from the bulk crystal, with 5 atomic layers. The lowest 2 are held at the bulk's places. Its cell has 40 Ni and 40 Si, and one adsorbate on one side, which is 0.89 per nm².", "search": "The learned potential PET-MAD with D3 and another learned potential proposed poses from 208 starts and 48 further moves. DFT took a few steps in 9 trials, and went on to relax 2. The search was for the whole molecule, and didn't look for its reactions, whose products may lie much lower. Starts were put in contact, so a barrier may lie between the gas and a structure here.", "known_errors": "This sort of face wasn't checked against measurements. On others r²SCAN+rVV10 mostly bound small adsorbates too strongly, with mean errors of 23% for atoms, radicals and CO on bare metals, 31% for other molecules there and 41% on bare conducting compounds. Against the RPA on its own structures, on Cu, Ru, Mo and TiN, r²SCAN+rVV10 bound molecules more strongly by 0.42 eV on average (44%, in 38 cases), and atoms and radicals by 0.45 eV (12%, in 17). rev-vdW-DF2 did so by 21% and 13%. In 70 random cases, two searches that were at least as thorough as this one differed by over 0.05 eV in five (by up to 1.2 eV, or about 50%), and in a sixth only one of them found a minimum with the molecule whole. So a lower structure is missed in a few per cent or more. In 25 cases, 1.3 to 2 times the area moved the energy by 0.02 eV on average (1%), and 0.19 at most. On ten metallic faces two more held layers moved CO's and O's energies by 0.06 eV on average (2%), and by 0.13 at most.", "notes": ["This five-layer slab takes a (1×2) distortion of up to 0.5 Å, which is calculated and not a measured one, and an adsorbate can change it.", "The energies here count from a higher, metastable form."], "adsorption_energy_eV": {"r²SCAN+rVV10": -3.09, "rev-vdW-DF2": -2.77, "vdW-DF2": -2.15, "RPBE": -2.26}, "agreement": "The 4 functionals agree on the sign. They span 0.94 eV, or 30% of r²SCAN+rVV10's value.", "log10_of_the_desorption_rate_per_s": {"about": "Only an estimate, which takes the binding energy for the barrier. Its prefactor of 1e15 per second is assumed, and could be off by two or three powers of ten. Each 0.1 eV of error in the energy is about another, and r²SCAN+rVV10 mostly binds too strongly, so the true rate is probably higher, and may lie outside the range. A reaction may come first.", "150 °C": {"r²SCAN+rVV10": -22, "range_over_the_functionals": [-22, -11]}, "300 °C": {"r²SCAN+rVV10": -12, "range_over_the_functionals": [-12, -4]}}, "in_r²SCAN+rVV10": {"geometry": {"about": "A bond here is a distance within 0.4 Å of the sum of two covalent radii, or 0.3 Å with H.", "binding": "2 of its C are each bonded to 1 Si of the surface.", "bonds_to_the_surface": {"adsorbate C (which had bonds to 1 C and 1 H) to surface Si": {"ang": [1.88, 1.89], "bond_index_ICOBI": [0.89, 0.9]}}, "height_of_its_lowest_C_over_the_outermost_Ni_and_Si_ang": 1.73, "its_most_changed_bonds_free_and_adsorbed_ang": {"C–C": [[1.198, 1.354]], "C–H": [[1.063, 1.092], [1.062, 1.09]]}, "largest_move_in_the_slab_but_for_H_ang": {"Si": 0.25}, "shortest_distance_to_its_periodic_images_ang": 8.53}, "parts_of_the_energy_eV": {"straining_the_slab": 0.25, "straining_the_adsorbate": 2.89, "joining_the_two_in_those_shapes": -6.23}, "rVV10's_term_within_the_whole_eV": -0.2, "bader_charges_e": {"warning": "Some basins in these runs were ill defined or lay off the nuclei, so these charges are less sure than usual.", "net_on_the_adsorbate's_atoms": -1.42, "at_its_closest_bonds_before_and_after": {"adsorbate C (which had bonds to 1 C and 1 H)": [-0.16, -0.75], "surface Si": [0.27, 0.97]}}, "dipole_of_the_free_adsorbate_debye": 0.0, "work_function_clean_and_covered_eV": [4.81, 4.59], "vibrations": {"about": "Harmonic and unscaled. The slab is fixed but for atoms bonded to the adsorbate (unless 6.5 or more times as heavy as their partner), so some modes are partly the slab's. The zero-point change is with all of it fixed. The adsorbed list has only modes with over 12% of their kinetic energy on the adsorbate. Modes against the surface are rough, and those under 100 cm⁻¹ aren't listed.", "free_per_cm": [3516, 3416, 2059, 767, 765, 632, 631], "adsorbed_per_cm": [3098, 3064, 1460, 1277, 1099, 965, 698, 641, 631, 459, 364, 297, 234, 218, 183, 107], "change_of_zero_point_energy_on_adsorption_eV": 0.11}, "other_relaxed_structures": [{"binding": "2 of its C are each bonded to 1 Ni and 1 Si of the surface. Within the slab 1 Ni–Si bond opened.", "closest_bonds": ["adsorbate C (which had bonds to 1 C and 1 H) to surface Si, 1.85 Å", "adsorbate C (which had bonds to 1 C and 1 H) to surface Si, 1.90 Å"], "energy_from_the_same_zero_eV": -2.98}], "structure": {"about": "In Å, from the slab's nearest atom, with z along the outward normal.", "cell_ang": [[10.179, 0.0, 0.0], [0.0, 11.095, 0.0], [0.0, 0.0, 28.0]], "adsorbate": ["C -0.46 0.85 1.61", "C -1.48 1.74 1.61", "H 0.03 0.59 2.55", "H -1.78 2.19 2.56"], "nearest_atoms_of_the_slab": ["Si 0.00 0.00 0.00", "Si -2.32 2.43 0.06", "Ni -1.60 -1.60 -0.12", "Ni -1.44 0.93 -1.62", "Ni -1.55 4.75 -0.20", "Ni 1.08 1.56 -1.53", "Si -0.59 3.14 -1.56", "Ni 0.95 3.99 -0.15", "Ni -4.05 3.94 -0.12", "Ni 0.96 -2.23 -0.21"]}}, "as_the_other_functionals_relaxed_it": {"rev-vdW-DF2": {"lattice_longer_by_percent": 0.9, "bond_from_its_C_to_Si_ang": 1.88, "clean_slab's_largest_move_from_r²SCAN+rVV10's_scaled_one_ang": 0.5}, "vdW-DF2": {"lattice_longer_by_percent": 4.0, "bond_from_its_C_to_Si_ang": 1.89, "clean_slab's_largest_move_from_r²SCAN+rVV10's_scaled_one_ang": 0.5}, "RPBE": {"lattice_longer_by_percent": 1.8, "bond_from_its_C_to_Si_ang": 1.9}}, "orbital_levels_from_the_vacuum_eV": {"about": "An empty level within 1.2 eV of the vacuum is left out.", "r²SCAN+rVV10": {"free_adsorbate": {"highest_filled": -7.4}}}, "runs_below": "They are those on the slab with its adsorbate, and any that ran out of memory. The references' had like inputs, and are left out with their warnings. The first steps were stopped after six on purpose, which the DFT code can call a failure.", "run_times": ["relaxations with a learned potential, and not DFT (84 atoms): 17 s on one shared H100.", "search for poses with the learned potential PET-MAD-S 1.6.0 and D3 (84 atoms): 802 s on 16 vCPUs (AMD EPYC).", "r²SCAN+rVV10 first steps from several poses in the DFT code, 3 runs (84 atoms): 370 to 722 s each on 8 vCPUs (AMD EPYC, Intel Xeon).", "r²SCAN+rVV10 forces at displaced structures, for vibrations, in the DFT code (84 atoms): 1,894 s on 8 vCPUs (AMD EPYC).", "r²SCAN+rVV10 single point, 2 runs (84 atoms): 478 to 1,684 s each on 8 vCPUs (Intel Xeon).", "rev-vdW-DF2 relaxation (84 atoms): 305 s on 8 vCPUs (Intel Xeon).", "rev-vdW-DF2 single point (84 atoms): 88 s on 8 vCPUs (AMD EPYC).", "vdW-DF2 relaxation (84 atoms): 196 s on 8 vCPUs (AMD EPYC).", "vdW-DF2 single point (84 atoms): 181 s on 8 vCPUs (Intel Xeon).", "RPBE relaxation (84 atoms): 220 s on 8 vCPUs (Intel Xeon).", "RPBE single point (84 atoms): 139 s on 8 vCPUs (AMD EPYC)."]}